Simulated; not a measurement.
{"formula": "K4Mo3O7(O2)4·2H2O", "space_group": "P-1", "property": "relaxed structure and formation energy", "method": {"name": "r²SCAN", "program": "dft", "known_error": "On oxides and halides in our tests, it missed measured formation enthalpies by 0.07 eV per atom and volumes by 1% on average. Its competing phases and elements may have used any of our builds. Put on one zero, their energies agreed within 0.13 meV per atom in nine of ten, but about one magnetic run in fifty ended in another state."}, "notes": ["The hull is built from a list of measured and predicted phases of these elements, in the same method. Most of those were relaxed by a learned potential and then loosely by DFT, which in a few left the potential's cell as it was.", "In our tests the cohesive energies of 22 transition metals missed by 0.4 eV per atom on average, and a compound carries its elements' errors in proportion.", "A label such as K1 counts that element's sites, in the structure's order.", "The formation energy is relative to bcc K, bcc Mo, O₂ molecules and H₂ molecules.", "Our list of phases has no other structure of this formula, so none was compared.", "The gap in r²SCAN is typically 20 to 30% too narrow, by our tests."], "caution": "Some of these results are doubtful; see the notes after them.", "structure": {"cell": {"a": 8.436, "b": 8.391, "c": 12.172, "alpha": 103.25, "beta": 104.82, "gamma": 102.63}, "sites": [["K", "2i", 0.0674, 0.3042, 0.4155], ["K", "2i", 0.2706, 0.4488, 0.036], ["K", "2i", 0.3326, 0.9871, 0.0893], ["K", "2i", 0.4294, 0.7616, 0.5216], ["Mo", "2i", 0.0835, 0.811, 0.2761], ["Mo", "2i", 0.2675, 0.5833, 0.7695], ["Mo", "2i", 0.3051, 0.1404, 0.7392], ["O", "2i", 0.0222, 0.8101, 0.1067], ["O", "2i", 0.059, 0.0433, 0.6961], ["O", "2i", 0.0821, 0.757, 0.4236], ["O", "2i", 0.0915, 0.6705, 0.1262], ["O", "2i", 0.104, 0.1931, 0.1274], ["O", "2i", 0.1243, 0.6281, 0.3429], ["O", "2i", 0.1699, 0.7215, 0.8408], ["O", "2i", 0.1995, 0.3714, 0.7902], ["O", "2i", 0.2158, 0.57, 0.6185], ["O", "2i", 0.2726, 0.1965, 0.5885], ["O", "2i", 0.2815, 0.956, 0.3269], ["O", "2i", 0.3243, 0.1541, 0.9072], ["O", "2i", 0.3656, 0.9604, 0.7044], ["O", "2i", 0.3612, 0.3914, 0.3519], ["O", "2i", 0.4407, 0.2935, 0.6753], ["O", "2i", 0.4786, 0.2565, 0.896], ["O", "2i", 0.4894, 0.6678, 0.8363], ["H", "2i", -0.0057, 0.7783, 0.8516], ["H", "2i", 0.0658, 0.1733, 0.0416], ["H", "2i", 0.2937, 0.3197, 0.2709], ["H", "2i", 0.4478, 0.4744, 0.3382]], "relaxed_in": "r²SCAN", "before_relaxation": {"source": "a calculated one from the Materials Project", "space_group": "P-1", "cell": {"a": 8.61, "b": 8.659, "c": 12.477, "alpha": 103.22, "beta": 104.41, "gamma": 103.79}, "sites": [["K", "2i", 0.066, 0.3038, 0.4243], ["K", "2i", 0.2654, 0.4427, 0.0388], ["K", "2i", 0.3421, 0.9747, 0.0838], ["K", "2i", 0.4265, 0.765, 0.5213], ["Mo", "2i", 0.0866, 0.8105, 0.2721], ["Mo", "2i", 0.2713, 0.5845, 0.7743], ["Mo", "2i", 0.2994, 0.142, 0.7386], ["O", "2i", 0.0305, 0.8078, 0.1027], ["O", "2i", 0.0536, 0.0468, 0.6992], ["O", "2i", 0.084, 0.7572, 0.4186], ["O", "2i", 0.0961, 0.6709, 0.1251], ["O", "2i", 0.108, 0.2104, 0.167], ["O", "2i", 0.1257, 0.6308, 0.339], ["O", "2i", 0.179, 0.7192, 0.8514], ["O", "2i", 0.2028, 0.3734, 0.793], ["O", "2i", 0.2117, 0.573, 0.6249], ["O", "2i", 0.2645, 0.1941, 0.5885], ["O", "2i", 0.2875, 0.9557, 0.3244], ["O", "2i", 0.3253, 0.1569, 0.9068], ["O", "2i", 0.3512, 0.9594, 0.7013], ["O", "2i", 0.3733, 0.3993, 0.3721], ["O", "2i", 0.4355, 0.2887, 0.6707], ["O", "2i", 0.4797, 0.2551, 0.8924], ["O", "2i", 0.4947, 0.67, 0.8342], ["H", "2i", 0.002, 0.767, 0.8339], ["H", "2i", 0.0884, 0.1554, 0.0856], ["H", "2i", 0.2973, 0.3264, 0.2941], ["H", "2i", 0.4602, 0.4752, 0.354]]}}, "values": {"formation_energy_eV_per_atom": -1.578, "energy_above_hull_meV_per_atom": 105, "cohesive_energy_eV_per_atom": 4.36, "band_gap_eV": 2.75, "gap_is_direct": true, "least_direct_gap_eV": 2.75, "density_g_per_cm3": 3.09, "volume_Å3_per_atom": 13.84, "magnetic_order": "none", "dimensions_of_bonding": 3, "is_polar": false, "nearest_neighbours_Å": {"O–H": 0.97, "O–O": 1.45, "Mo–O": 1.7, "K–O": 2.67}, "neighbours": {"K1": "8 O at 2.67 to 3.18 Å [2 more O at 3.53 to 3.56 Å]", "K2": "8 O at 2.67 to 2.98 Å [1 more O at 3.18 Å]", "K3": "9 O at 2.77 to 3.17 Å [1 more O at 3.35 Å]", "K4": "10 O at 2.71 to 3.31 Å", "Mo1 and Mo3": "7 O (1 at 1.70, 5 at 1.93 to 1.99 and 1 at 2.33 to 2.35 Å)", "Mo2": "4 O at 1.74 to 1.84 Å [MoO₄ tetrahedron]", "O1, O3, O6, O10, O12 and O16": "1 O at 1.45 to 1.46 Å, 1 Mo at 1.95 to 1.99 Å (O–O–Mo 67 to 69°) and 2 K at 2.67 to 3.13 Å", "O2": "2 Mo at 1.93 and 1.94 Å (120° apart) and 1 K at 2.75 Å", "O4": "1 O at 1.46 Å, 1 Mo at 1.96 Å (O–O–Mo 70°) and 3 K (1 at 2.84, 1 at 2.98 and 1 at 3.17 Å)", "O5": "2 H at 0.97 and 0.99 Å (101° apart) and 2 K at 2.90 and 2.91 Å (K–O–K 92°)", "O7": "1 H at 1.68 Å (bonded to another atom), 1 Mo at 1.76 Å and 2 K at 3.07 and 3.18 Å", "O8": "3 Mo (1 at 1.84, 1 at 2.33 and 1 at 2.35 Å) and 1 K at 2.78 Å", "O9": "1 Mo at 1.75 Å and 3 K (1 at 2.71, 1 at 2.79 and 1 at 2.81 Å)", "O11": "1 Mo at 1.70 Å and 3 K (1 at 2.85, 1 at 3.09 and 1 at 3.31 Å)", "O13 and O17": "1 Mo at 1.70 to 1.74 Å and 2 K at 2.71 to 2.95 Å", "O14": "2 H at 0.97 Å (102° apart) and 3 K (1 at 2.76, 1 at 2.78 and 1 at 3.15 Å, the nearest two 102° apart)", "O15": "1 O at 1.46 Å, 1 Mo at 1.96 Å (O–O–Mo 68°) and 1 K at 2.87 Å", "H1": "1 O at 0.99 Å, facing 1 O at 1.68 Å (O–H···O 169°)", "H2 and H3": "1 O at 0.97 Å, facing 1 O at 1.82 to 1.93 Å (O–H···O 162 to 164°)", "H4": "1 O at 0.97 Å, facing 1 O at 2.03 Å (O–H···O 155°)"}, "shortest_distances_of_other_pairs_Å": {"Mo–Mo": 3.35, "K–Mo": 3.58, "K–K": 3.98}, "lowest_mixture_of_other_formulas": [{"formula": "K2Mo2O7", "space_group": "P-1", "share_of_atoms": 0.393, "formation_energy_eV_per_atom": -2.25, "structure_is_from": "the Materials Project"}, {"formula": "K2MoO4", "space_group": "C2/m", "share_of_atoms": 0.25, "formation_energy_eV_per_atom": -2.282, "structure_is_from": "the Materials Project"}, {"formula": "H2O", "space_group": "Cmc2_1", "share_of_atoms": 0.214, "formation_energy_eV_per_atom": -1.045, "structure_is_from": "the Materials Project"}, {"formula": "O2", "space_group": "C2/m", "share_of_atoms": 0.143, "formation_energy_eV_per_atom": -0.028, "structure_is_from": "the Materials Project"}], "energy_above_that_mixture_meV_per_atom": 105}, "notes_on_the_results": {"notes": ["DFT reaches this structure both by itself and after a learned potential has taken the relaxation's first steps. No distortion of lower symmetry was looked for, except any that an order of spins or orbitals brings, so the crystal may be unstable against one.", "The crystal's relaxation moved far from the starting structure.", "Through their 7 O, Mo1 and Mo3 each share an edge with 1 Mo, and a corner with 1 Mo. Through its 4 O, Mo2 shares corners with 2 Mo (Mo–O–Mo 126 to 127°). That count leaves out K.", "No moments survive from a start with parallel spins.", "The band gap is direct, at the zone-boundary point k = (0, 0.5, 0). Here k is in the reciprocal axes of the conventional cell."]}, "run_times": {"relaxation_and_ground_state": ["The learned potential PET-MAD, first guess at the structure, which DFT may not use (56 atoms): 31 s on 4 vCPUs (AMD EPYC).", "r²SCAN single point, 3 runs (56 atoms): from 23 s (18 k-points, spin-polarised) to 33 s (60 k-points) on 16 vCPUs (AMD EPYC), summing to 84 s.", "r²SCAN relaxation, 2 runs (56 atoms): 27 s (12 k-points, 10 steps) and 43 s (18 k-points, 12 steps) on 16 vCPUs (AMD EPYC).", "r²SCAN single point with band energies, 2 runs (56 atoms, 18 k-points): 15 s (bands at 7 k-points) and 52 s (bands at 67 k-points) on 16 vCPUs (AMD EPYC).", "Together these used 61 vCPU-minutes."]}}